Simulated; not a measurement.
{"formula": "Ac3Ni2AlO9", "space_group": "P-3m1", "property": "magnetic ordering temperature, exchange couplings and magnons", "method": {"name": "r²SCAN linear response, with a classical Monte Carlo", "program": "The DFT code and UppASD 6.0.2"}, "notes": ["The spins are turned slightly, with all the electrons free to relax, and the energy is mapped on E = −Σ J e·e over pairs of unit vectors, so a positive J favours parallel spins.", "The response leaves out the U with which the crystal was relaxed.", "The Curie–Weiss temperature is much rougher than an ordering temperature, and can have the wrong sign where couplings compete.", "A coupling's neighbours are the number of such pairs that an atom of its first site has, on average.", "The values leave out spin–orbit coupling.", "The remaining notes are on the crystal's structure and ground state.", "r²SCAN+U can choose the wrong magnetic order, or give one to a crystal that really has none."], "caution": "Some of these results are doubtful; see the notes after them.", "structure": {"cell": {"a": 5.507, "c": 6.735}, "sites": [["Ni", "2d", "1/3", "2/3", 0.3294], ["Al", "1a", 0, 0, 0], ["Ac", "1b", 0, 0, 0.5], ["Ac", "2d", "1/3", "2/3", 0.8333], ["O", "3f", 0.5, 0, 0.5], ["O", "6i", 0.1635, 0.8365, 0.1631]], "relaxed_in": "r²SCAN+U (U = 2.4 eV on Ni)", "starting_structure": "a calculated one from the Alexandria database"}, "values": {"curie_temperature_K": 388, "mean_field_temperature_K": 864, "curie_weiss_temperature_K": 864, "model_keeps_the_order": true, "magnon_bandwidth_meV": 1040, "spin_wave_stiffness_meV_Å2": 551, "exchange_stiffness_pJ_per_m": 2.5, "mean_spins_with_what_they_induce_μB": {"Ni": 1.0}, "chief_couplings": [{"pair": "Ni–Ni", "distance_Å": 3.92, "neighbours": 3, "J_meV": 82.1}, {"pair": "Ni–Ni", "distance_Å": 5.46, "neighbours": 3, "J_meV": 2.8}, {"pair": "Ni–Ni", "distance_Å": 5.51, "neighbours": 6, "J_meV": -5.0}]}, "ground_state": {"method": "r²SCAN+U", "program": "dft", "energy_above_hull_meV_per_atom": 16, "magnetic_order": "ferromagnetic"}, "notes_on_the_results": {"notes": ["An oxide or a halide without a gap is often a false metal, whose couplings can be far from the real crystal's.", "In this calculation it is a metal.", "All of one atom's couplings add up to: Ni +223 meV. The model fades them out between 12 and 24 Å, and each sum is of the faded ones, though the chief couplings are given whole.", "In the model this order is stable against every small turn, so no spiral, canting or other order lies lower.", "Moments this small change their size as they turn, which the model leaves out, so the temperatures may be wrong by a factor of two or more.", "The magnons are from linear spin-wave theory without anisotropy. Their stiffness is the geometric mean of three principal values that run from 270 to 790 meV Å². The higher magnons would be broadened by the electrons' spin flips. The model holds these small moments at a fixed size, so its magnons may be far off.", "The response is on a k-mesh of 486 points, with a smearing of 0.1 eV.", "A metal's distant couplings converge slowly. In our test on 142 metals of up to 16 atoms, by the force theorem, a k-mesh 1.5 times as fine, with the couplings faded out by 36 Å, changed the mean-field temperature by a median 1%. It changed those stiffnesses and magnon speeds that we would give as values by a median 3%, and one in ten by over 14%, and it reversed the order's stability against small turns in 9 of the metals.", "The remaining notes are on the crystal's structure and ground state.", "The Ni ions lie on a symmetry axis and, by a rough count from the net moment, may have their d level partly filled, and no run started from a Jahn–Teller distortion that alternates from ion to ion. So r²SCAN+U could have missed a gap that needs such a distortion, or an order of the orbitals or charges.", "The ground state's Fermi level lies about 1.3 eV below a gap of about 0.8 eV, with 2 holes between them for every 15 atoms.", "The crystal comes out as a metal with its U, which suits insulators: a U favours moments, and an order of charges or orbitals that would open a gap can be missed."]}, "run_times": {"this_property": ["r²SCAN single point (15 atoms, 100 k-points, spin-polarised, light settings): 44 s on 4 vCPUs (Intel Xeon).", "r²SCAN single point with exchange couplings (15 atoms, 486 k-points, spin-polarised): 5.1 min on 8 vCPUs (Intel Xeon).", "UppASD, classical Heisenberg Monte Carlo temperature scan with the model's ground state and spin waves (2 spins and 654 couplings per cell, supercells of some thousands of spins): 4.2 min on 2 vCPUs (AMD EPYC).", "Together these used 52 vCPU-minutes."]}}